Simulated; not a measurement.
{"formula": "Sr2Ca2Mg3", "space_group": "Cmmm", "property": "optical response and colour of a metal", "method": {"name": "r²SCAN", "program": "dft", "known_error": "In our tests on 21 metals, its reflectance near 633 nm missed the measured one by 4 percentage points in the median, but by 19 to 28 in copper, TiN and AuAl₂, and in an earlier test by 38 in VN."}, "notes": ["The spectrum is that of independent particles, without local fields or spin–orbit coupling. The free electrons' damping isn't calculated, but taken as 0.1 eV. The transitions between bands are smeared by 0.1 eV, and their lifetimes, which would smooth peaks and dips, are left out.", "A reflectance is a flat surface's at normal incidence, and the colour is that of its mirror reflection in daylight. They and ε are means over polarisations. The film is free-standing and has that mean ε, and the sunlight is AM1.5G. The sphere is far smaller than the wavelength, and a value for a range is a mean over photon energy.", "The lowest plasmon is taken as the first energy at which ε₁ rises through zero with an ε₂ under 2, or under 5 if that zero is sharp. The strongest peak of energy loss can lie far higher. Over 8 eV ε₁ often grazes zero, so the plasmon can be many eV wide, and another zero could have counted. Its energy hasn't been tested against measurement."], "structure": {"cell": {"a": 4.126, "b": 31.962, "c": 3.913}, "sites": [["Sr", "4i", 0, 0.0691, 0], ["Ca", "4i", 0, 0.199, 0], ["Mg", "2c", 0.5, 0, 0.5], ["Mg", "4j", 0, 0.3614, 0.5]], "relaxed_in": "r²SCAN", "starting_structure": "a calculated one from the Alexandria database"}, "values": {"unscreened_plasma_energy_of_free_electrons_eV": 4.31, "least_unscreened_plasma_energy_over_polarisations_eV": 4.17, "polarisation_of_plasmon_and_onset": "none, as they are those of the mean ε", "lowest_plasmon_eV": 8.71, "interband_onset_eV": null, "reflectance_percent": {"450 nm": 55, "550 nm": 57, "633 nm": 58, "650 nm": 58}, "permittivity_at_633_nm": {"ε1": -5.6, "ε2": 8.4}, "interband_ε2": {"0.5 eV": 60, "0.75 eV": 25, "1 eV": 20, "1.25 eV": 12, "1.5 eV": 7.3, "2 eV": 8.2, "3 eV": 4.8, "5 eV": 1.9}, "plasmonic_quality_−ε1/ε2_at_633_nm": 0.67, "colour_CIELAB": {"L*": 80, "a*": -1, "b*": 2, "C*": 2}, "sunlight_absorbed_by_an_opaque_piece_percent": 32, "daylight_through_a_10_nm_film_percent": 46, "width_of_hyperbolic_range_eV": 0.0, "absorption_of_a_small_sphere_in_water_um2_per_um3": {"400 to 700 nm": 41, "700 to 1350 nm": 7.7}, "mean_interband_ε2_from_800_to_2500_nm": 21}, "ground_state": {"method": "r²SCAN", "program": "dft", "energy_above_hull_meV_per_atom": 91, "magnetic_order": "none"}, "notes_on_the_results": {"notes": ["The free electrons' plasma energy is 4.31 eV (4.4 along a, 4.3 along b and 4.2 along c). With the transitions between bands, the lowest plasmon lies at 8.71 eV, where the mean ε₁ rises through zero and ε₂, with the free electrons' part, is 0.33.", "The mean ε₂ of the transitions between bands is already over 1 at 0.3 eV, the lowest energy that is looked at, so no onset is given. A clear window, in which it stays under 1 just above the plasmon, is looked for only where the plasmon lies under 5 eV.", "At 633 nm, depending on the polarisation, it reflects 56% along a, 59% along b and 58% along c, a contrast of 2 points by the unrounded values.", "Between 0.5 and 5 eV, a small sphere of it in water absorbs with its most prominent peak at 4.03 eV, where its cross-section for each volume is 166 μm² per μm³ and ε is −2.8 + 2.1i for the polarisation that absorbs most. The sphere's plasmon needs ε₁ near −3.5 and a small ε₂."]}, "run_times": {"this_property": ["r²SCAN single point with independent-particle optics (7 atoms, 224 k-points, 112-point k-mesh for the optics, 126 bands, k·p interpolation between the k-points): 2.1 min on 4 vCPUs (AMD EPYC)."]}}